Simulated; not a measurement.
{"formula": "Cs2VCl5F", "space_group": "I4mm", "property": "orbital make-up of the electronic states", "method": {"name": "r²SCAN+U+rVV10 (U = 1 eV on V), with Löwdin's projections of the states", "program": "our DFT code", "known_error": "In our tests on eleven compounds of Cr to Ni, VASP's U, which acts on other orbitals than our DFT code's, gave the d states 1 to 9 points more of the valence edge, in one made the lowest empty state another band's, and moved the d states' centre up by up to 0.4 eV and the anion's p down by up to 0.6 in the five where those were compared, while another choice of orbitals often changes a share by 10 to 60% of itself."}, "notes": ["Our DFT code projects the states on free atoms' orbitals, made orthogonal by Löwdin's method, and our own script averages over energy, so counts and shares are approximate.", "A shell's centre is the mean energy of the middle 80% of its filled states, over all its element's atoms, and its marks are the means around their 10% and 90% points. Its count includes its share of the bonds, so a formally empty shell has one too.", "What a shell has below the lowest energy that is counted, as in the 2s bands of N, O and F, is left out, so its count can be short.", "Energies are from the valence-band top, and states are counted down to −12 eV, or −17 for Cs 5p. A shell may have gaps between its marks, so its centre is a mean and needn't be a level. Weight in a distant band can pull a mark far out, and the centre too.", "The U lowers the filled states of the shell that it acts on and raises the empty ones, so these figures depend on its size.", "The shares of the highest filled and the lowest empty state are means over any states that are degenerate with them. Those within 0.3 eV can differ, since a flatter band nearby can outweigh that state.", "The rest of the states lies in shells that aren't named, such as most elements' outer s, or in no orbital, as between the atoms. Most metals' empty p shells aren't projected on, so their neighbours' counts and shares take in part of that weight.", "The empty d shell of Cs isn't projected on, so the other atoms' shares take in part of that weight.", "These states are calculated without spin–orbit coupling, which would split Cs 5p.", "The remaining notes are on the crystal's structure and ground state.", "In our tests on five chlorides and bromides, the gap in r²SCAN with a U was up to 1.5 eV too narrow. We have tested no fluoride, whose gap may be several eV too narrow.", "r²SCAN+U+rVV10 can choose the wrong magnetic order, or give one to a crystal that really has none.", "A U can give moments to a compound with one d electron that really has none, as it does the metal SrVO₃, and VO₂, whose ions really pair."], "caution": "The crystal's structure or ground state is in some doubt; see the notes after the results.", "values": {"filled_shells": {"Cs 5p": {"electrons_per_atom": 6.0, "centre_eV": -6.09, "lower_mark_eV": -6.2, "upper_mark_eV": -5.5}, "V 3d": {"electrons_per_atom": 3.0, "centre_eV": -2.68, "lower_mark_eV": -4.8, "upper_mark_eV": -0.1}, "Cl 3p": {"electrons_per_atom": 5.5, "centre_eV": -1.63, "lower_mark_eV": -3.1, "upper_mark_eV": -0.6}, "F 2p": {"electrons_per_atom": 5.5, "centre_eV": -4.52, "lower_mark_eV": -5.3, "upper_mark_eV": -2.7}}, "shares_within_0.3_eV_of_the_valence_band_top_percent": {"V 3d": 51, "Cl 3p": 47, "the rest": 2}, "shares_within_0.3_eV_of_the_conduction_band_bottom_percent": {"V 3d": 78, "Cl 3p": 13, "F 2p": 7, "the rest": 2}, "shares_of_the_highest_filled_state_percent": {"V 3d": 51, "Cl 3p": 47, "the rest": 2}, "shares_of_the_lowest_empty_state_percent": {"V 3d": 80, "Cl 3p": 11, "F 2p": 7, "the rest": 3}}, "structure": {"cell": {"a": 7.192, "c": 9.827}, "sites": [["Cs", "4b", 0, 0.5, 0], ["V", "2a", 0, 0, 0.2512], ["Cl", "2a", 0, 0, 0.017], ["Cl", "8c", 0.2308, 0.2308, 0.2504], ["F", "2a", 0, 0, 0.4315]], "relaxed_in": "r²SCAN+U+rVV10 (U = 1 eV on V)", "starting_structure": "a calculated one from the Alexandria database"}, "ground_state": {"method": "r²SCAN+U+rVV10", "program": "our DFT code", "energy_above_hull_meV_per_atom": 2, "magnetic_order": "antiferromagnetic"}, "notes_on_the_results": {"notes": ["The highest energy at which Cs 5p holds most of the states is −5.89 eV, and the next band begins 0.60 eV above that.", "The remaining notes are on the crystal's structure and ground state.", "The spins lie 7.1 Å or more apart and hardly couple, so they would be paramagnetic at all but the lowest temperatures.", "The electrons with a U may settle in several states, and this is the lowest that a search found in this cell."]}, "run_times": {"this_property": ["Our DFT code, r²SCAN+U+rVV10 single point with density of states (18 atoms, 48 k-points, 384-point k-mesh for the density of states, spin-polarised): 2.3 min on 16 vCPUs (Intel Xeon)."]}}